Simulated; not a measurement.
{"formula": "AgMnPdO4", "space_group": "Imma", "property": "magnetic ordering temperature, exchange couplings and magnons", "method": {"name": "r²SCAN linear response, with a classical Monte Carlo", "program": "The DFT code and UppASD 6.0.2"}, "notes": ["The spins are turned slightly, with all the electrons free to relax, and the energy is mapped on E = −Σ J e·e over pairs of unit vectors, so a positive J favours parallel spins.", "The magnons are from linear spin-wave theory without anisotropy.", "The response leaves out the U with which the crystal was relaxed.", "The Curie–Weiss temperature is much rougher than an ordering temperature, and can have the wrong sign where couplings compete.", "A coupling's neighbours are the number of such pairs that an atom of its first site has, on average.", "With the same couplings, quantum spins S would have mean-field and Curie–Weiss temperatures (S + 1)/S times as large as these classical ones.", "The remaining notes are on the crystal's structure and ground state.", "In our tests on oxides, the gap in r²SCAN with a U missed measured ones by 0.5 eV on average, and was about as often too wide as too narrow.", "r²SCAN+U can choose the wrong magnetic order, or give one to a crystal that really has none."], "caution": "Some of these results are doubtful; see the notes after them.", "structure": {"cell": {"a": 5.892, "b": 6.247, "c": 9.224}, "sites": [["Ag", "4e", 0, 0.25, 0.6482], ["Mn", "4c", 0.25, 0.25, 0.25], ["Pd", "4a", 0, 0, 0], ["O", "8h", 0, 0.0461, 0.219], ["O", "8i", 0.2189, 0.25, 0.0096]], "relaxed_in": "r²SCAN+U (U = 1.7 eV on Mn)", "starting_structure": "a calculated one from the Alexandria database"}, "values": {"neel_temperature_K": 67, "mean_field_temperature_K": 172, "curie_weiss_temperature_K": -156, "model_keeps_the_order": true, "magnon_bandwidth_meV": 26, "fastest_magnon_speed_km_per_s": 9.5, "slowest_magnon_speed_km_per_s": 0.87, "mean_spins_with_what_they_induce_μB": {"Mn": 3.96}, "chief_couplings": [{"pair": "Mn–Mn", "distance_Å": 2.95, "neighbours": 2, "spins": "opposed", "J_meV": -19.6}, {"pair": "Mn–Mn", "distance_Å": 5.57, "neighbours": 4, "spins": "opposed", "J_meV": -0.9}, {"pair": "Mn–Mn", "distance_Å": 6.3, "neighbours": 4, "spins": "parallel", "J_meV": 1.1}, {"pair": "Mn–Mn", "distance_Å": 6.3, "neighbours": 4, "spins": "parallel", "J_meV": -0.4}]}, "ground_state": {"method": "r²SCAN+U", "program": "dft", "energy_above_hull_meV_per_atom": 63, "magnetic_order": "antiferromagnetic"}, "notes_on_the_results": {"notes": ["In this calculation it is an insulator, with a gap of 0.23 eV. That is judged on a k-mesh, between whose points so narrow a gap may close.", "All of one atom's couplings add up to: Mn +44.4 meV. In such a sum each counts as positive where it favours this order. The model fades them out between 7 and 14 Å, and each sum is of the faded ones, though the chief couplings are given whole. In the model, parallel spins lie 42 meV per spin above this order, with the structure held.", "In the model this order is stable against every small turn, so no spiral, canting or other order lies lower.", "In one direction its order has next to no stiffness, since its layers or chains are hardly coupled or since couplings cancel, and a lone layer or chain of such spins never quite orders. So the Monte Carlo's figure is only an estimate: the temperature at which the order spreads across the finite sample that was simulated, or across one of its layers. Whether and where the real crystal orders would depend on its anisotropy and on quantum fluctuations, which are left out.", "The response is on a k-mesh of 216 points, with a smearing of 0.05 eV.", "For Cr, Mn, Fe and Ni, r²SCAN's couplings are usually too strong (judging by Alaei et al., arXiv:2504.15764). Classical spins order too low, which partly hides that in the temperature."]}, "run_times": {"this_property": ["r²SCAN single point (14 atoms, 5×5×5 k-mesh, spin-polarised, light settings): 9 s on 16 vCPUs (AMD EPYC).", "r²SCAN single point with exchange couplings (14 atoms, 6×6×6 k-mesh, spin-polarised): 3.6 min on 16 vCPUs (Intel Xeon).", "UppASD, classical Heisenberg Monte Carlo temperature scan with the model's ground state and spin waves (2 spins and 134 couplings per cell, supercells of some thousands of spins): 1.8 min on 2 vCPUs (AMD EPYC).", "Together these used 64 vCPU-minutes."]}}